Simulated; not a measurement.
{"formula": "InP", "crystal": "InP", "space_group": "F-43m", "property": "how much a point defect lowers the lattice thermal conductivity", "of": {"defect": "As on In's site", "site": "4a (0, 0, 0)", "charge": 1, "unpaired_electrons": 1, "guest's_distance_from_that_site_in_r²SCAN_Å": 0.0, "masses_amu": {"As": 74.9, "In": 114.8}, "1e20_per_cm3_as_percent_of_the_atoms": 0.26}, "series": ["Defects on In's site in InP, at a charge of +1, as scatterers of heat", "As on In's site in InP, at each charge, as a scatterer of heat", "As on In's site in different crystals, at a charge of +1, as a scatterer of heat"], "method": {"programs": "VASP 6.6.1 for the forces, phono3py 4.13 for three-phonon scattering and the Boltzmann equation, FourPhonon 1.3 for four-phonon scattering, and our own scripts for the sum over the three lowest branches, isotope scattering (by Tamura's formula), relaxations, force constants and T-matrix", "steps": ["The defect's spin and starting structure were taken from a separate search of ours in VASP, among several structures. By that search's energies in r²SCAN+rVV10, set against HSE06's band edges, this is its stable charge for Fermi levels from 0.47 to 0.85 eV above the valence-band top, in a gap of 1.42 eV.", "It was relaxed in r²SCAN in supercells of 64 and 216 sites, and from r²SCAN's structure in HSE06 and in PBEsol in 64, each at that method's own lattice constants, in a uniform background charge, with its spin held. Since one k-point can distort a defect in the small supercell, r²SCAN relaxed it there with 4 symmetric ones, and the force that one alone then leaves was taken out of the other two methods' relaxations. Its distances and stretching constants are given for the large supercell in r²SCAN, and for the small one in the other two. ", "In each of those, force constants were calculated for the guest and its first neighbours, and for any far-moved or spin-bearing atoms and their neighbours, by moves of ±0.02 Å, with symmetry used for equivalent atoms. In r²SCAN's small supercell that was done for the nearest 17 atoms, out to about the second neighbours, and every method takes the outer ones' part from there. HSE06 and PBEsol take the change from the small supercell to the large one from r²SCAN. Further out, to about 12 Å, the change in the force constants comes from the defect's strain and the pure crystal's third-order constants.", "Each phonon's rate of scattering is the T-matrix's, which holds to all orders for one defect in an endless crystal (after Mingo and others, 2010). It's averaged over the defect's orientations, multiplied by the concentration, and added to the phonon's other rates. A rate that is given for a frequency is a weighted mean over the phonons within about 12% of it, each scaled to it as the fourth power (or within about 20% and as the square, for the pure crystal's). So near a sharp resonance it can be far from the rate at that very frequency. Mass and bonds interfere, so their separate parts don't add up to the whole. A resonance here is a frequency at which one scattering channel's phase shift rises through an odd multiple of π/2, where that channel scatters as strongly as it can. It may be sharp or very broad, and is counted only if the shift goes on by at least 0.1π before it falls back. The shifts are found with the crystal's spectrum smoothed over about 0.2% of its highest frequency, so a resonance that needs a sharper feature of that spectrum, such as a flat band's edge, isn't counted. In 200 tests on coarser grids of frequencies and wavevectors, 96% gave the same result within 3%. In the others the lowest resonance moved by up to 60%, or was found on only one grid.", "The pure crystal was relaxed in each method, at 0 K and with no thermal expansion. HSE06's was relaxed in r²SCAN with the hybrid's change in the forces and stress added, as found in a supercell of 64 atoms.", "Its harmonic force constants come from moving each atom by ±0.02 Å, in r²SCAN in a supercell of 216 atoms. HSE06's and PBEsol's are those, plus the method's own difference from r²SCAN in 64 atoms. Each supercell has one k-point, away from Γ, and a cutoff of 420 eV. The host's In has its d shell in the PAW core. The dipoles' long-range part has VASP's Born charges in PBEsol, and the electronic permittivity in r²SCAN from our DFT code. It's multiplied by 1.01 in HSE06 and 0.87 in PBEsol, as fitted to their distant force constants.", "Its third- and fourth-order constants were fitted to the forces in small, randomly shaken supercells, in r²SCAN and in PBEsol. HSE06 has no fit of its own. It takes r²SCAN's, with the third order multiplied by 1.04, the ratio of the two methods' cubic forces in one shaken supercell.", "The conductivity is the lattice's alone, with three-phonon, four-phonon and natural isotope scattering, and is a mean over directions unless one is named. Relaxation times were summed over a mesh of 29,791 wavevectors, except in the three lowest branches, which our own script summed over 6,000 distinct ones that crowd towards Γ. There the three- and four-phonon rates are interpolated, with the three-phonon ones near Γ calculated on meshes two and four times as fine. For longer waves than were calculated, both are taken to fall as the square of the frequency. What the full solution of the Boltzmann equation adds to the relaxation times' result was taken from a mesh of 9,261 wavevectors, and the tunnelling between branches was added."], "known_error": "This method missed our pass mark against measurements at 300 K. For 11 impurities that give few free carriers, r²SCAN's added thermal resistivity is typically off by a factor of 1.6, either way, where the mark was 1.5. The worst three are off by 2.5 to 3, and the conductivity itself typically by 22%. Of 21 pairs of their samples that differ clearly, 15 are in the right order. A twelfth impurity gave no result. It's much worse for dopants that give free carriers. For five in Si, 3C-SiC and GaN, the measured added resistivity is typically four times r²SCAN's, and can be far more, probably because the carriers' own scattering is left out. So these values aren't those of a crystal with that many free carriers. The change in the force constants is cut off beyond the nearest atoms, in every method alike. Against r²SCAN's own forces for a frozen sound wave, on ten dopants, that put the bonds' part of the scattering off by about 10% in the middle of the acoustic band, and by a typical factor of 1.5 (2.7 at worst) at the lowest frequencies tested, either way. Against published calculations of 12 defects, r²SCAN's added resistivity is within 40% for nine. For three shallow dopants it's about two to four times smaller than theirs, which we haven't explained."}, "results": {"r²SCAN": {"mean_conductivity_at_300_K_without_free_carriers_W_per_m_K": {"pure": 63.4, "1e17 per cm³": 62.8, "1e18 per cm³": 57.9, "1e19 per cm³": 40.6, "1e20 per cm³": 19.3, "1e21 per cm³": 6.82}, "defects_per_cm3_that_lower_it_by": {"a tenth": 1.2e+18, "half": 2.5e+19}, "with_1e20_defects_per_cm3": {"fall_at_300_K_percent": 70, "added_thermal_resistivity_at_300_K_m_K_per_kW": 36, "conductivity_at_300_K_with_part_of_the_scattering_W_per_m_K": {"the change of mass alone": 48.0, "the change of the bonds alone": 21.2}, "other_conductivities_W_per_m_K": {"at 200 K": {"pure": 114, "with_defects": 26.0}, "at 400 K": {"pure": 41.8, "with_defects": 15.6}, "at 600 K": {"pure": 23.1, "with_defects": 11.3}, "with boundaries that limit free paths to 20 nm, at 300 K": {"pure": 5.05, "with_defects": 3.61}, "with boundaries that limit free paths to 100 nm, at 300 K": {"pure": 14.2, "with_defects": 7.06}, "with boundaries that limit free paths to 1000 nm, at 300 K": {"pure": 36.9, "with_defects": 11.7}}, "below_which_half_of_the_heat_is_carried_by_relaxation_times_at_300_K": {"frequency_THz": {"pure": 1.5}, "free_path_nm": {"pure": 620}}, "mean_scattering_rates_of_phonons_at_300_K_per_ns": {"0.5 THz": {"by_the_defects": 0.28, "by_their_mass_alone": 0.0062, "by_their_bonds_alone": 0.27, "in_the_pure_crystal": 1.2}, "1 THz": {"by_the_defects": 7.7, "by_their_mass_alone": 0.13, "by_their_bonds_alone": 7.5, "in_the_pure_crystal": 5.0}, "1.5 THz": {"by_the_defects": 70, "by_their_mass_alone": 1.1, "by_their_bonds_alone": 69, "in_the_pure_crystal": 5.9}, "2 THz": {"by_the_defects": 45, "by_their_mass_alone": 8.3, "by_their_bonds_alone": 40, "in_the_pure_crystal": 20}}}, "lowest_resonance": {"frequency_THz": 2.9}, "the_guest's_neighbours": [{"to": "4 P", "distance_Å": 2.48, "stretching_constant_eV_per_Å2": 2.9}], "In's_neighbours_in_the_pure_crystal": [{"to": "4 P", "distance_Å": 2.58, "stretching_constant_eV_per_Å2": 5.6}], "principal_stiffnesses_against_moving_that_atom_alone_eV_per_Å2": {"As": [8.2, 8.2, 8.2], "In in the pure crystal": [9.1, 9.1, 9.1]}}, "HSE06": {"mean_conductivity_at_300_K_without_free_carriers_W_per_m_K": {"pure": 70.2, "1e17 per cm³": 69.3, "1e18 per cm³": 63.3, "1e19 per cm³": 43.3, "1e20 per cm³": 20.3, "1e21 per cm³": 7.01}, "defects_per_cm3_that_lower_it_by": {"a tenth": 1e+18, "half": 2.2e+19}, "with_1e20_defects_per_cm3": {"fall_at_300_K_percent": 71, "added_thermal_resistivity_at_300_K_m_K_per_kW": 35, "conductivity_at_300_K_with_part_of_the_scattering_W_per_m_K": {"the change of mass alone": 53.1, "the change of the bonds alone": 22.2}, "other_conductivities_W_per_m_K": {"at 200 K": {"pure": 124, "with_defects": 27.0}, "at 400 K": {"pure": 46.4, "with_defects": 16.5}, "at 600 K": {"pure": 26.5, "with_defects": 12.0}, "with boundaries that limit free paths to 20 nm, at 300 K": {"pure": 5.17, "with_defects": 3.64}, "with boundaries that limit free paths to 100 nm, at 300 K": {"pure": 14.8, "with_defects": 7.16}, "with boundaries that limit free paths to 1000 nm, at 300 K": {"pure": 39.8, "with_defects": 12.0}}, "below_which_half_of_the_heat_is_carried_by_relaxation_times_at_300_K": {"frequency_THz": {"pure": 1.6}, "free_path_nm": {"pure": 690}}, "mean_scattering_rates_of_phonons_at_300_K_per_ns": {"0.5 THz": {"by_the_defects": 0.26, "by_their_mass_alone": 0.0055, "by_their_bonds_alone": 0.25, "in_the_pure_crystal": 1.1}, "1 THz": {"by_the_defects": 6.9, "by_their_mass_alone": 0.11, "by_their_bonds_alone": 6.8, "in_the_pure_crystal": 4.9}, "1.5 THz": {"by_the_defects": 68, "by_their_mass_alone": 0.88, "by_their_bonds_alone": 67, "in_the_pure_crystal": 4.6}, "2 THz": {"by_the_defects": 50, "by_their_mass_alone": 6.2, "by_their_bonds_alone": 46, "in_the_pure_crystal": 17}}}, "lowest_resonance": {"frequency_THz": 3.0}, "the_guest's_neighbours": [{"to": "4 P", "distance_Å": 2.47, "stretching_constant_eV_per_Å2": 3.4}], "In's_neighbours_in_the_pure_crystal": [{"to": "4 P", "distance_Å": 2.56, "stretching_constant_eV_per_Å2": 5.8}], "principal_stiffnesses_against_moving_that_atom_alone_eV_per_Å2": {"As": [9.1, 9.1, 9.1], "In in the pure crystal": [9.4, 9.4, 9.4]}}, "PBEsol": {"mean_conductivity_at_300_K_without_free_carriers_W_per_m_K": {"pure": 52.4, "1e17 per cm³": 52.2, "1e18 per cm³": 50.2, "1e19 per cm³": 39.0, "1e20 per cm³": 20.2, "1e21 per cm³": 8.23}, "defects_per_cm3_that_lower_it_by": {"a tenth": 2.6e+18, "half": 4.6e+19}, "with_1e20_defects_per_cm3": {"fall_at_300_K_percent": 62, "added_thermal_resistivity_at_300_K_m_K_per_kW": 31, "conductivity_at_300_K_with_part_of_the_scattering_W_per_m_K": {"the change of mass alone": 40.7, "the change of the bonds alone": 21.8}, "other_conductivities_W_per_m_K": {"at 200 K": {"pure": 97.6, "with_defects": 28.1}, "at 400 K": {"pure": 34.2, "with_defects": 16.0}, "at 600 K": {"pure": 18.5, "with_defects": 11.1}, "with boundaries that limit free paths to 20 nm, at 300 K": {"pure": 4.65, "with_defects": 3.47}, "with boundaries that limit free paths to 100 nm, at 300 K": {"pure": 12.4, "with_defects": 6.91}, "with boundaries that limit free paths to 1000 nm, at 300 K": {"pure": 30.6, "with_defects": 12.1}}, "below_which_half_of_the_heat_is_carried_by_relaxation_times_at_300_K": {"frequency_THz": {"pure": 1.4}, "free_path_nm": {"pure": 630}}, "mean_scattering_rates_of_phonons_at_300_K_per_ns": {"0.5 THz": {"by_the_defects": 0.16, "by_their_mass_alone": 0.0072, "by_their_bonds_alone": 0.16, "in_the_pure_crystal": 1.5}, "1 THz": {"by_the_defects": 4.4, "by_their_mass_alone": 0.16, "by_their_bonds_alone": 4.2, "in_the_pure_crystal": 4.5}, "1.5 THz": {"by_the_defects": 50, "by_their_mass_alone": 1.7, "by_their_bonds_alone": 48, "in_the_pure_crystal": 9.6}, "2 THz": {"by_the_defects": 47, "by_their_mass_alone": 12, "by_their_bonds_alone": 38, "in_the_pure_crystal": 27}}}, "lowest_resonance": {"frequency_THz": 2.7}, "the_guest's_neighbours": [{"to": "4 P", "distance_Å": 2.46, "stretching_constant_eV_per_Å2": 3.5}], "In's_neighbours_in_the_pure_crystal": [{"to": "4 P", "distance_Å": 2.57, "stretching_constant_eV_per_Å2": 5.6}], "principal_stiffnesses_against_moving_that_atom_alone_eV_per_Å2": {"As": [8.5, 8.5, 8.5], "In in the pure crystal": [8.9, 8.9, 8.9]}}}, "agreement": "At 300 K, 1e20 of these defects per cm³ lower the mean conductivity by 70% in r²SCAN, 71% in HSE06 and 62% in PBEsol. So the methods agree closely on the added resistivity, whose largest value is 1.18 times the smallest. Beside that of the In that it replaces, the guest's mean stiffness is 10% lower in r²SCAN, 2% lower in HSE06 and 4% lower in PBEsol. In every method the change of the bonds alone scatters more than that of mass. The lowest resonance is at 2.9 THz in r²SCAN, 3.0 THz in HSE06 and 2.7 THz in PBEsol.", "structure": {"host": {"cell_in_Å": {"r²SCAN": {"a": 5.947}, "HSE06": {"a": 5.922}, "PBEsol": {"a": 5.932}}, "sites_in_r²SCAN": [["In", "4a", 0.0, 0.0, 0.0], ["P", "4c", 0.25, 0.25, 0.25]], "starting_structure": "a measured one from the Crystallography Open Database"}, "the_guest's_place_in_r²SCAN_as_fractions_of_the_cell": [0.0, 0.0, 0.0], "nearby_atoms_in_r²SCAN_in_Å_from_the_guest_with_x_along_a_and_y_in_the_plane_of_a_and_b": [["As", 0.0, 0.0, 0.0], ["P", 1.43, 1.43, 1.43], ["P", -1.43, -1.43, 1.43], ["P", -1.43, 1.43, -1.43], ["P", 1.43, -1.43, -1.43], ["In", 2.97, 2.97, -0.03], ["In", -2.97, -2.97, -0.03], ["In", -2.97, -0.03, -2.97], ["In", 0.03, 2.97, -2.97], ["In", 2.97, -0.03, 2.97], ["In", 0.03, -2.97, 2.97], ["In", 2.97, -2.97, 0.03], ["In", -0.03, -2.97, -2.97], ["In", 2.97, 0.03, -2.97], ["In", -2.97, 2.97, 0.03], ["In", -2.97, 0.03, 2.97], ["In", -0.03, 2.97, 2.97]]}, "notes": {"on all the methods": ["These values are for this defect alone, spread at random, with no clusters or precipitates. The higher concentrations may be far more than the crystal can dissolve.", "A charged defect comes with free carriers or with other defects that balance its charge, and their own scattering is left out, as is any heat that carriers conduct. For a shallow dopant, the free carriers can scatter more than the dopant does.", "The charge's pull on the ions is included only within the supercell. In 16 tests in r²SCAN, carrying it on to 11 Å by Coulomb's law typically raised the added resistivity by about 10% (from −4 to +21%), so it's probably a little low here, unless other charges screen that pull. The rates at the lowest frequencies typically rose by half, and at most nearly threefold, while some others fell. In 56 more tests it moved the lowest resonance by over 10% in about a tenth, and at most by a factor of two.", "Scattering by the defect's spin, or by its hopping between equivalent distortions, is left out.", "Spin–orbit coupling is left out.", "In r²SCAN, the added resistivity at 1e20 per cm³ changes by 2.3% without the finest mesh of wavevectors, by relaxation times, and by 9.1% if the second neighbours' own force constants come from the strain alone.", "In the small supercell, one k-point leaves a force of up to 0.15 eV/Å in r²SCAN on the structure that was relaxed with several. So the defect feels its periodic images strongly there, and the other methods' differences from r²SCAN are less sure.", "The pure crystal's own force constants and scattering rates were calculated once beforehand, in 161 core-hours, which the runs below leave out.", "VASP prints its BRMIX warning once in a charged cell's first, rough run, since that starts from neutral atoms' density. That one is harmless."], "on r²SCAN": ["Left free, it lost some of the symmetry of r²SCAN's structure in the small supercell, but gained under 1 meV by that. The single k-point lacks that symmetry too and is the likely cause, so it was relaxed again with the symmetry held, and that is the structure used."], "on HSE06": ["Left free, it lost some of the symmetry of r²SCAN's structure in the small supercell, but gained under 1 meV by that. The single k-point lacks that symmetry too and is the likely cause, so it was relaxed again with the symmetry held, and that is the structure used."]}, "run_times": ["r²SCAN relaxation in VASP, 3 runs (64 to 216 atoms): 805 to 1,443 s each on 32 vCPUs (AMD EPYC, Intel Xeon).", "r²SCAN relaxation in VASP (64 atoms): 106 s on 16 vCPUs (Intel Xeon).", "r²SCAN force constants in VASP (64 atoms): 829 s on 16 vCPUs (Intel Xeon).", "the change in the force constants, and the supercell's stability, 8 runs: 1 to 3 s each on 4 vCPUs (AMD EPYC).", "r²SCAN force constants in VASP, 2 runs (216 atoms): 2,139 to 3,203 s each on 32 vCPUs (AMD EPYC, Intel Xeon).", "the change in the force constants, matched between the supercells, 3 runs: 2 s each on 4 vCPUs (AMD EPYC).", "the T-matrix, and the Boltzmann equation in phono3py, 3 runs: 283 to 463 s each on 16 vCPUs (AMD EPYC, Intel Xeon).", "the scattering's phase shifts, for any resonances, 3 runs: 94 to 124 s each on 16 vCPUs (AMD EPYC, Intel Xeon).", "HSE06 relaxation in VASP, 2 runs (64 atoms): 598 to 730 s each on 32 vCPUs (AMD EPYC).", "HSE06 single point, with the orbitals' phases, in VASP (64 atoms): 330 s on 32 vCPUs (AMD EPYC).", "HSE06 force constants in VASP (64 atoms): 2,210 s on 32 vCPUs (AMD EPYC).", "PBEsol relaxation in VASP (64 atoms): 217 s on 16 vCPUs (AMD EPYC).", "PBEsol force constants in VASP (64 atoms): 429 s on 16 vCPUs (AMD EPYC)."]}